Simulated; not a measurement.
{"reaction": "[Ru(H₂O)₆]²⁺ + C₂H₈N₂ ⇌ [Ru(C₂H₈N₂)(H₂O)₄]²⁺ + 2 H₂O", "what": "Binding of C₂H₈N₂, to give Ru(II) with 1 × ethylenediamine, at a net charge of +2", "ligand": {"name": "ethylenediamine", "as_a_neutral_molecule": "C₂H₈N₂", "SMILES_without_its_movable_protons,_and_with_its_donors_numbered": "[NH2:1]CC[NH2:2]"}, "about": "An equilibrium in water at 25 °C and infinite dilution, of the sort that decides what wet etches, cleans and polishes dissolve and keep in solution. A complex here has one central atom, and is given in its lowest form found, with whatever number of bound waters that has. Ions and ligands are crossed to fill series, so many of these species would really precipitate, polymerise or react further, or form too slowly to be seen, and none of that is considered.", "series": ["Binding of C₂H₈N₂, to give M(II) with 1 × ethylenediamine, at a net charge of +2", "Binding of L, with a charge of 0, to give Ru(II) with 1 × L, at a net charge of +2", "Binding of C₂H₈N₂, to give Ru(II) with n × ethylenediamine, at a net charge of +2"], "method": {"solvent": "There are two models of the water, both inside a continuum. The fuller one gives each solute 12 explicit outer waters, beyond any that are bound to its centre. The other has no outer waters. The continuum has no hydrogen bonds, and hydrates small or highly charged ions too weakly, so without outer waters a reaction that neutralises charge is often too favourable by many powers of ten.", "structures": "The learned potential OrbMol-v2, with a cheap continuum and corrections from DFT, searched the number of bound waters, the donors, the protons' places, the shape and the conformation. The lowest forms were then relaxed in B3LYP-D4 by PySCF, in C-PCM water with SMD's radii, with def2-SVP on H to F, def2-TZVP on heavier atoms (less the main groups' f functions), and diffuse functions on N, chalcogens and halogens. They were ranked by their free energy in ωB97M-V, the main method, less 8 kJ/mol for each bound water, which is our estimate of its gain from outer waters. The lowest was given outer waters, as were any close second and any likely form with one or two more bound waters, which may last only among outer ones. The lowest of those was then taken, by that method and the potential's vibrations, or by DFT's own where those were in doubt. It's used in every method. The model with no outer waters uses the form from which that cluster was begun, which needn't be its own lowest. Except under its clusters, a species is described below as it is with no outer waters.", "outer_waters": "The learned potential searched about 250 arrangements of the outer waters on that form, and B3LYP-D4 relaxed the whole of the likeliest cluster in which the solute keeps its protons and ligands. Its vibrations are from one-sided differences of DFT's forces, less the potential's estimate of their anharmonic error. A solute X has the chemical potential of X(H₂O)₁₂, less that of (H₂O)₁₂ at a twelfth of the liquid's concentration. One minimum so stands for the liquid's many arrangements. Bound waters may come off as it relaxes, which leaves more than 12 outer ones, and those further ones are subtracted at water's own chemical potential. The solute's conformation isn't searched again among the waters, so it may keep an inner hydrogen bond that they would really open. A free ligand, or an ion with only water's ligands, usually has the mean of two or three independent searches. Any CCSD(T) value with outer waters is ωB97M-V's, plus what CCSD(T) changes in the reaction without them, in which each proton is for this counted as H₃O⁺ less H₂O. There is none if a species has another form among the waters.", "free_energies": "All methods share the terms for nuclear motion: a rigid rotor with B3LYP-D4's unscaled harmonic vibrations, from differences of its forces, with Grimme's free-rotor entropy for modes under about 100 cm⁻¹. Small imaginary wavenumbers, which waters' nearly free turns often give, count as real. The terms include the spin's multiplicity and the symmetry number, which for a complex and its clusters is that of its donors on the nearest ideal polyhedron, halved if it's chiral and its ligand isn't. A linear complex has the whole molecule's, if that is larger. Other forms, conformers and orbital degeneracy aren't counted. Solutes are at 1 mol/L, and water is the pure liquid.", "energies": "Final energies are single points by PySCF, in the def2-TZVPD basis with density fitting, in SMD's continuum of water at 25 °C, with SMD18's radii for Br and I and at least 2 Å for each metal. Elements past Kr have def2's scalar-relativistic core potentials, and there is no other relativity, no spin–orbit coupling and no counterpoise correction. The second continuum is C-PCM, with 1.2 times the van der Waals radii (1.32 Å for H, and at least 2.4 Å for metals) and no surface tensions. The values in a vacuum are on the same structures. There most ions with two or more negative charges don't bind their last electrons, which only the basis holds in. CCSD(T) is a composite estimate of its basis limit in a vacuum, with ωB97M-V's solvation energy added: Hartree–Fock in quadruple zeta, MP2's correlation extrapolated from triple and quadruple zeta (both by PySCF), and Psi4's DLPNO-CCSD(T) less its local MP2 in triple zeta, with its normal cut-offs, but for a tight one on pairs and looser ones on triples. The bases are jun-cc-pV(n+d)Z for H, B to F and Al to Cl, cc-pwCVnZ for the d block, and aug-cc-pwCVnZ less its highest diffuse shell for the heavier p block, with core potentials from Cu on. The d block's outer cores and the heavier p block's d shells are correlated, and other cores are frozen. On 14 small reactions of ours, the local approximation was 0.014 eV (0.6% of their mean size) from canonical CCSD(T) on average, and at most 0.04 eV (3%), and bound every complex a little too weakly. ", "water": "With outer waters, a water molecule's chemical potential is the step from (H₂O)₁₂ to (H₂O)₁₃, by the means of about 16 searches of each. Without them, it's that of one molecule in the continuum, at 55.34 mol/L.", "properties": "Charges, spins and Wiberg's bond orders are of ωB97M-V's orbitals in SMD, in intrinsic atomic orbitals that are built on the free atoms' Hartree–Fock orbitals. The frontier levels are that calculation's too, where the lowest empty one is often a diffuse state, and the dipole is about the centre of mass.", "tests": "Of 464 species that were searched again with twice the starts, 13 came out over 14 kJ/mol lower with outer waters, which is 2.5 powers of ten in a constant, and 13 as much higher. The largest fall was 25 kJ/mol. Of 925 searches of outer waters on ions that had several, 1 ended over 25 kJ/mol above their middle one, or the lower of two. Such a stray is left out, but wouldn't be noticed in a complex with a ligand, which nearly always has only one. In 189 reactions with no outer waters, ωB97M-V/def2-QZVPPD was 2.9 kJ/mol from the main method on average (4.2% of their free energies' mean size). In 189 reactions with no outer waters, ωB97M-V by Psi4 was 0.9 kJ/mol from the main method on average (1.3% of their free energies' mean size).", "runs": "The runs below include those on rival forms, whose warnings needn't apply to the forms that are used."}, "doubts": ["Some of these results are doubtful; see the notes after them."], "results": [{"model": "with 12 outer waters", "equation": "[Ru(H₂O)₆]²⁺ + C₂H₈N₂ ⇌ [Ru(C₂H₈N₂)(H₂O)₄]²⁺ + 2 H₂O", "known_error": "Against 553 binding constants that were measured, or follow from measured constants, ωB97M-V's values with 12 outer waters were 2.5 powers of ten off on average (50% of their mean size), with a mean error of +1.8. The other methods' average misses were: PBE0-D3(BJ) 3.3, r²SCAN-D4 2.9, CCSD(T) 2.5 (on 131). Between like-charged cases that differ only in the ion or the ligand, the 2741 changes were off by 67% of their measured mean size, and 92% of the 1754 of a power of ten or more had the right sign. Within one oxidation state, the 2708 changes were off by 67% of their measured mean size, and 92% of the 1736 of a power of ten or more had the right sign. The check of ωB97M-V, whose marks were 2 powers of ten, 50% and 85%, was missed. For the 172 with a ligand that we class, like this one, as binding by two donors, the mean error was +2.3, with a standard deviation of 1.8. For the 78 with this case's charges, the mean error was +2.4, with a standard deviation of 1.8. For the 21 with this ligand, the mean error was +2.8, with a standard deviation of 1.6. Too few have this ion to give an error for those.", "scatter": "Independent searches of one solute's outer waters scatter by about 6 kJ/mol, which here is a standard deviation of about 1.3 in the value.", "log₁₀ K of binding": {"ωB97M-V": 18.8, "PBE0-D3(BJ)": 21.0, "r²SCAN-D4": 19.6, "CCSD(T)": 20.7}, "agreement": "The 4 methods agree in sign, and span 2.2, or 12% of ωB97M-V's value. They share the structures and the model of the water, whose errors aren't in that spread."}, {"model": "with no outer waters", "equation": "[Ru(H₂O)₆]²⁺ + C₂H₈N₂ ⇌ [Ru(C₂H₈N₂)(H₂O)₄]²⁺ + 2 H₂O", "known_error": "Against 553 binding constants that were measured, or follow from measured constants, ωB97M-V's values with no outer waters were 9.3 powers of ten off on average (185% of their mean size), with a mean error of +9.3. The other methods' average misses were: PBE0-D3(BJ) 10.0, r²SCAN-D4 10.1, LC-ωPBE-D3(BJ) 10.4, CCSD(T) 9.1 (on 188). Between like-charged cases that differ only in the ion or the ligand, the 2741 changes were off by 121% of their measured mean size, and 93% of the 1754 of a power of ten or more had the right sign. Within one oxidation state, the 2708 changes were off by 120% of their measured mean size, and 93% of the 1736 of a power of ten or more had the right sign. The check of ωB97M-V, whose marks were 2 powers of ten, 50% and 85%, was missed. For the 172 with a ligand that we class, like this one, as binding by two donors, the mean error was +9.8, with a standard deviation of 4.6. For the 78 with this case's charges, the mean error was +4.3, with a standard deviation of 3.5. For the 21 with this ligand, the mean error was +5.5, with a standard deviation of 1.2. Too few have this ion to give an error for those.", "log₁₀ K of binding": {"ωB97M-V": 22.3, "PBE0-D3(BJ)": 25.1, "r²SCAN-D4": 24.4, "LC-ωPBE-D3(BJ)": 25.0, "CCSD(T)": 24.2}, "agreement": "The 5 methods agree in sign, and span 2.8, or 13% of ωB97M-V's value. They share the structures and the model of the water, whose errors aren't in that spread.", "in_another_continuum": {"ωB97M-V in C-PCM": 24.6}}], "free_energy's_parts_kJ_per_mol": {"ωB97M-V energy in a vacuum": -169.4, "ωB97M-V SMD solvation": 47.4, "B3LYP-D4 nuclear motion, with spin and symmetry": -5.3, "total with no outer waters": -127.3, "ωB97M-V change to the model with outer waters": 19.8, "total with 12 outer waters": -107.5}, "species": [{"species": "[Ru(H₂O)₆]²⁺", "spin": "singlet", "spins_tried": ["singlet"], "coordination_number": 6, "shape": "octahedral", "bonds_to_the_centre": [{"donor": "H₂O", "B3LYP-D4_lengths_Å": [2.135, 2.136, 2.136, 2.136, 2.136, 2.136], "ωB97M-V_bond_orders": [0.29, 0.29, 0.29, 0.29, 0.29, 0.29]}], "ωB97M-V_charges_e": {"Ru": 0.95, "H₂O, on average": 0.18}, "most_positive_proton": {"on": "O", "ωB97M-V_charge_e": 0.436, "B3LYP-D4_bond_length_Å": 0.972}, "ωB97M-V_levels_eV": {"highest filled": -8.436, "lowest empty": 0.302}, "ωB97M-V_dipole_D": 0.05, "ωB97M-V_SMD_solvation_energy_kJ_per_mol": -910.0, "CCSD_T1_diagnostic": 0.0131, "B3LYP-D4_zero_point_energy_kJ_per_mol": 397.6, "B3LYP-D4_symmetric_stretch_of_the_bonds_to_the_centre_cm⁻¹": 395, "symmetry_number": 24, "searched": {"relaxations by the learned potential": 264, "constitutions ranked by DFT": 4, "forms that DFT began to relax": 5}, "its_clusters_with_outer_waters": [{"hydrogen_bonds_given_to_the_outer_waters": 12, "hydrogen_bonds_taken_from_them": 4, "ωB97M-V_charge_on_them_e": 0.64, "B3LYP-D4_bonds_to_the_centre_Å": {"H₂O": [2.15, 2.151, 2.154, 2.156, 2.156, 2.159]}, "ωB97M-V_chemical_potential_less_that_with_no_outer_waters_kJ_per_mol": -32.8}, {"hydrogen_bonds_given_to_the_outer_waters": 12, "hydrogen_bonds_taken_from_them": 5, "ωB97M-V_charge_on_them_e": 0.59, "B3LYP-D4_bonds_to_the_centre_Å": {"H₂O": [2.145, 2.152, 2.152, 2.159, 2.161, 2.165]}, "ωB97M-V_chemical_potential_less_that_with_no_outer_waters_kJ_per_mol": -34.3}, {"hydrogen_bonds_given_to_the_outer_waters": 12, "hydrogen_bonds_taken_from_them": 5, "ωB97M-V_charge_on_them_e": 0.61, "B3LYP-D4_bonds_to_the_centre_Å": {"H₂O": [2.147, 2.152, 2.154, 2.155, 2.155, 2.16]}, "ωB97M-V_chemical_potential_less_that_with_no_outer_waters_kJ_per_mol": -34.3}]}, {"species": "C₂H₈N₂", "spin": "singlet", "most_positive_proton": {"on": "N", "ωB97M-V_charge_e": 0.289, "B3LYP-D4_bond_length_Å": 1.022}, "ωB97M-V_most_negative_donor's_charge_e": -0.72, "ωB97M-V_levels_eV": {"highest filled": -8.885, "lowest empty": 1.43}, "ωB97M-V_dipole_D": 0.48, "ωB97M-V_SMD_solvation_energy_kJ_per_mol": -39.3, "CCSD_T1_diagnostic": 0.0093, "B3LYP-D4_zero_point_energy_kJ_per_mol": 288.7, "symmetry_number": 2, "searched": {"relaxations by the learned potential": 132, "constitutions ranked by DFT": 1, "forms that DFT began to relax": 5}, "its_clusters_with_outer_waters": [{"hydrogen_bonds_given_to_the_outer_waters": 0, "hydrogen_bonds_taken_from_them": 2, "ωB97M-V_charge_on_them_e": -0.24, "ωB97M-V_chemical_potential_less_that_with_no_outer_waters_kJ_per_mol": 13.5}, {"hydrogen_bonds_given_to_the_outer_waters": 1, "hydrogen_bonds_taken_from_them": 2, "ωB97M-V_charge_on_them_e": -0.2, "ωB97M-V_chemical_potential_less_that_with_no_outer_waters_kJ_per_mol": 15.6}, {"hydrogen_bonds_given_to_the_outer_waters": 1, "hydrogen_bonds_taken_from_them": 2, "ωB97M-V_charge_on_them_e": -0.24, "ωB97M-V_chemical_potential_less_that_with_no_outer_waters_kJ_per_mol": 13.2}]}, {"species": "[Ru(C₂H₈N₂)(H₂O)₄]²⁺", "spin": "singlet", "spins_tried": ["singlet"], "coordination_number": 6, "shape": "octahedral", "opposite_each_other": ["H₂O and H₂O", "H₂O and amine N of C₂H₈N₂", "H₂O and amine N of C₂H₈N₂"], "bonds_to_the_centre": [{"donor": "amine N of C₂H₈N₂", "B3LYP-D4_lengths_Å": [2.095, 2.099], "ωB97M-V_bond_orders": [0.44, 0.44]}, {"donor": "H₂O", "B3LYP-D4_lengths_Å": [2.147, 2.149, 2.192, 2.195], "ωB97M-V_bond_orders": [0.28, 0.28, 0.24, 0.24]}], "ωB97M-V_charges_e": {"Ru": 0.82, "C₂H₈N₂": 0.54, "H₂O, on average": 0.16}, "most_positive_proton": {"on": "O", "ωB97M-V_charge_e": 0.434, "B3LYP-D4_bond_length_Å": 0.971}, "ωB97M-V_levels_eV": {"highest filled": -8.052, "lowest empty": 0.451}, "ωB97M-V_dipole_D": 2.24, "ωB97M-V_SMD_solvation_energy_kJ_per_mol": -840.2, "CCSD_T1_diagnostic": 0.0136, "B3LYP-D4_zero_point_energy_kJ_per_mol": 570.4, "symmetry_number": 2, "searched": {"relaxations by the learned potential": 528, "constitutions ranked by DFT": 16, "forms that DFT began to relax": 5}, "B3LYP-D4_harmonic_wavenumbers_cm⁻¹": "50 93 97 106 109 125 130 132 136 157 176 188 211 289 317 340 360 376 382 427 487 495 502 545 549 566 628 633 682 698 734 744 889 890 990 1010 1072 1095 1108 1172 1274 1308 1329 1381 1425 1456 1465 1589 1589 1592 1592 1598 1607 3058 3063 3112 3124 3448 3448 3511 3513 3733 3736 3744 3746 3802 3806 3816 3816", "B3LYP-D4_atoms_Å": "Ru 0.000 0.000 0.000; N -0.563 0.733 -1.880; C 0.517 1.617 -2.395; C 1.034 2.458 -1.242; N 1.414 1.545 -0.131; H -1.429 1.276 -1.796; H -0.764 0.003 -2.570; H 0.158 2.254 -3.218; H 1.321 0.973 -2.785; H 0.239 3.124 -0.873; H 1.884 3.081 -1.559; H 1.516 2.084 0.734; H 2.345 1.158 -0.318; O 1.414 -1.368 -0.863; O -1.416 1.342 0.896; O 0.612 -0.731 1.977; O -1.533 -1.565 0.076; H 1.905 -1.020 -1.627; H 1.001 -2.188 -1.184; H -1.083 1.796 1.688; H -2.228 0.894 1.186; H 0.638 -0.045 2.665; H 1.500 -1.125 1.985; H -1.340 -2.263 0.723; H -1.681 -2.032 -0.762", "its_clusters_with_outer_waters": [{"hydrogen_bonds_given_to_the_outer_waters": 10, "hydrogen_bonds_taken_from_them": 4, "ωB97M-V_charge_on_them_e": 0.4, "B3LYP-D4_bonds_to_the_centre_Å": {"amine N of C₂H₈N₂": [2.095, 2.101], "H₂O": [2.156, 2.164, 2.213, 2.217]}, "ωB97M-V_chemical_potential_less_that_with_no_outer_waters_kJ_per_mol": -17.9}], "the_first_cluster's_B3LYP-D4_atoms_Å": "Ru 0.000 0.000 0.000; N -0.253 0.796 -1.922; C 0.825 1.783 -2.189; C 1.088 2.569 -0.917; N 1.329 1.616 0.198; H -1.162 1.263 -1.988; H -0.256 0.086 -2.659; H 0.553 2.459 -3.015; H 1.727 1.228 -2.483; H 0.205 3.172 -0.658; H 1.940 3.254 -1.051; H 1.213 2.114 1.085; H 2.304 1.306 0.181; O 1.576 -1.291 -0.728; O -1.604 1.246 0.721; O 0.320 -0.776 2.052; O -1.431 -1.648 -0.367; H 2.330 -0.849 -1.202; H 1.188 -1.949 -1.354; H -1.237 2.033 1.198; H -2.149 0.779 1.409; H 0.136 -0.123 2.770; H 1.250 -1.083 2.154; H -1.677 -2.105 0.473; H -0.982 -2.316 -0.937; O -1.798 -2.458 2.182; H -0.920 -2.022 2.308; H -1.740 -3.336 2.586; O -1.435 -1.741 -4.145; H -1.044 -0.992 -4.621; H -2.119 -1.345 -3.552; O -0.414 3.140 2.268; H -0.925 3.917 2.539; H -0.468 2.509 3.024; O -3.357 1.871 -1.373; H -2.785 1.748 -0.584; H -3.424 0.965 -1.742; O 0.062 -2.947 -2.238; H -0.409 -2.549 -3.018; H 0.182 -3.887 -2.434; O 2.846 -1.667 1.652; H 3.188 -2.531 1.926; H 2.473 -1.786 0.746; O 4.331 0.530 0.884; H 3.932 -0.274 1.289; H 5.248 0.554 1.196; O -0.664 0.974 3.912; H -0.563 0.849 4.867; H -1.575 0.663 3.682; O -3.225 -0.806 -2.250; H -4.048 -1.318 -2.241; H -2.695 -1.139 -1.485; O -2.916 0.014 2.724; H -2.754 -0.949 2.626; H -3.887 0.141 2.848; O 3.780 -0.098 -1.726; H 4.422 -0.738 -2.069; H 4.118 0.153 -0.831; O -5.618 0.398 3.038; H -5.985 0.941 2.322; H -5.844 0.881 3.849"}], "notes_on_the_results": {"doubts": ["[Ru(H₂O)₆]²⁺: In a cluster with outer waters: It has an imaginary wavenumber of 140i cm⁻¹, which was counted as real, so it may not be a minimum.", "C₂H₈N₂: In a cluster with outer waters: It has an imaginary wavenumber of 102i cm⁻¹, which was counted as real, so it may not be a minimum."]}, "run_times": ["a search by a learned potential (OrbMol-v2, with a cheap continuum), with single points by B3LYP-D4 in C-PCM water in PySCF, 4 runs (3 to 28 atoms): 18 to 371 s each on 8 vCPUs (AMD EPYC).", "relaxation of the likeliest forms by B3LYP-D4 in C-PCM water, in PySCF, 2 runs (19 to 25 atoms): 277 to 490 s each on 8 vCPUs (AMD EPYC).", "a search by a learned potential (OrbMol-v2, with a cheap continuum), with single points and forces by B3LYP-D4 in C-PCM water in PySCF, 3 runs (19 to 28 atoms): 185 to 416 s each on 8 vCPUs (AMD EPYC, Intel Xeon).", "relaxation of the likeliest forms by B3LYP-D4 in C-PCM water, in PySCF, 2 runs (3 to 12 atoms): 17 to 76 s each on 4 vCPUs (AMD EPYC).", "vibrations by B3LYP-D4 in C-PCM water, in PySCF, 2 runs (3 to 12 atoms): 5 to 132 s each on 4 vCPUs (AMD EPYC).", "def2-TZVPD single points in PySCF, in four functionals in SMD water, and in ωB97M-V also in C-PCM and a vacuum, 12 runs (3 to 25 atoms): 11 to 638 s each on 4 vCPUs (AMD EPYC, Intel Xeon).", "vibrations by B3LYP-D4 in C-PCM water, in PySCF, 2 runs (19 to 25 atoms): 309 to 764 s each on 16 vCPUs (AMD EPYC, Intel Xeon).", "a search of outer waters by a learned potential (OrbMol-v2, with a cheap continuum), 7 runs (48 to 61 atoms): 456 to 1,328 s each on 32 vCPUs (AMD EPYC, Intel Xeon).", "relaxation with outer waters by B3LYP-D4 in C-PCM water, in PySCF, 7 runs (48 to 61 atoms): 614 to 1,175 s each on 16 vCPUs (AMD EPYC).", "vibrations with outer waters by B3LYP-D4 in C-PCM water, in PySCF, 12 runs (48 to 61 atoms): 1,394 to 6,781 s each on 32 vCPUs (AMD EPYC, Intel Xeon).", "def2-TZVPD single points in PySCF, in three functionals in SMD water, 6 runs (48 to 55 atoms): 549 to 1,195 s each on 16 vCPUs (AMD EPYC, Intel Xeon).", "def2-TZVPD single points in PySCF, in three functionals in SMD water (61 atoms): 1,041 s on 32 vCPUs (Intel Xeon)."]}